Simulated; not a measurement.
{"material": "amorphous Ho₀.₇Si₀.₃O₁.₄₁N₀.₁₆ on Ge", "family": "amorphous insulators on silicon, germanium and other cubic channels", "design": {"channel": "Ge", "host": "Ho", "guest": "Si", "share": 0.3, "nitrogen": 0.1}, "what": "one periodic stack of amorphous Ho₀.₇Si₀.₃O₁.₄₁N₀.₁₆ and Ge(001), with two interfaces", "formula": "Ho35Ge88N9O85Si15", "method": "A stack is periodic, with two abrupt interfaces on Ge(001), and has no native oxide, interlayer, hydrogen or fixed charge. The insulator has just enough extra anions to take the electrons of the faces' cut bonds. The insulator was melted and quenched between the faces by the learned potential PET-MAD, with every mass set to 25 u, under restraints that keep the channel whole, its back bonds free of anions, the anions apart and the film unpolarised. Then r²SCAN relaxed it for up to about eight steps at one k-point, with the channel's inner planes held, and lined up the two sides by the potentials at their atoms. The insulator's edges are medians over 6 cells of the glass alone, which PET-MAD quenched and r²SCAN relaxed. They are from PBE0 with 1/ε∞ of exact exchange, in one snapshot of PET-MAD's zero-point and 300 K vibrations. The channel's edges are HSE06's at r²SCAN's lattice, with the valence edge raised as spin–orbit coupling raises r²SCAN's. The code is our DFT code, but for the channel's lattice and spin–orbit shift and the glass's ε∞, which are VASP's.", "check_against_measurements": {"summary": "This method failed its check, against internal photoemission from one group on 12 channels and photoemission from seven groups on silicon. Between channels, a change in the insulator's conduction edge over the channel's valence edge was 0.68 eV off (root mean square), where 0.5 was allowed and predicting no change gives 0.70. A change of insulator was 0.69 eV off for electrons, against 0.64, and 0.87 for holes, against 0.92. Without silica, both were about twice as far off as predicting no change. Against internal photoemission, the conduction edges of insulators other than silica lay 0.5 eV too low on silicon, on average, and 0.5 eV too high on germanium. Barriers for holes were 0.7 eV too high on average, and Al₂O₃'s and HfO₂'s on silicon 0.9 to 2.3 eV too high. Nine of the alloy channels weren't compared, SiGe among them. The channel's gap, which the barrier for electrons subtracts, is unchecked, as are the density, the permittivity and the bonds.", "properties": {}}, "known_limit": "Where our DFT code holds a lanthanide's 4f shell in the core, it uses pslibrary's PAW files with an added f projector. That projector was set by agreement with VASP, so a repeat in VASP isn't wholly independent.", "caveats": ["The potential feels no long-range field, and it sets where the ions near the interface end up, and so the interface's dipole. Melting eight pairs again in r²SCAN moved their mean barriers by up to 0.7 eV, and the standard errors leave that out.", "A stack has a gap if r²SCAN gives it over 0.3 eV at its one k-point. The others are averaged in, and the mean is unsound if they are the majority.", "The learned potential treated Ho as Y. DFT has Ho with its 4f shell in the core, so the edges leave out any 4f levels.", "By our own rule, a cell is partly crystallised if its cations' strongest Bragg peak is over half a perfect crystal's. Glassy ones have 0.15 to 0.4 of it, and some lie between.", "The hybrid's gaps of these glasses can miss those of real films by about 2 eV either way. Silica's is 9.9 eV against a measured 8.9 (Afanas'ev and Stesmans, 2000)."], "this_stack": {"electron_barrier_ev": 2.615, "hole_barrier_ev": 2.358, "r2scan_gap_at_one_k_point_ev": 0.656}, "mean_of_all_stacks": {"electron_barrier_ev": 2.569, "hole_barrier_ev": 2.404, "percent_with_a_gap": 90.0}, "partly_crystallised": false, "strongest_bragg_peak_of_the_cations": 0.164, "mean_atom_of_the_channel_faces": {"bonds_to_insulator_anions": 2.062, "bonds_to_insulator_cations": 0.0, "bonds_along_the_face": 0.0, "share_with_under_four_bonds": 0.062}, "largest_force_left_ev_angstrom": 0.639, "quench_ps": 13.8, "structure_from_learned_potential": {"lattice_angstrom": [[11.361, 0.0, 0.0], [0.0, 11.361, 0.0], [0.0, 0.0, 32.83]], "sites_fractional": [["Ge", 0.9653, 0.9915, 0.4403], ["Ge", 0.2783, 0.2127, 0.4502], ["Ge", 0.9651, 0.4649, 0.4281], ["Ge", 0.2749, 0.7777, 0.4265], ["Ge", 0.5123, 0.9621, 0.4375], ["Ge", 0.7543, 0.2603, 0.4342], ["Ge", 0.4642, 0.4799, 0.4486], ["Ge", 0.7746, 0.764, 0.4296], ["Ge", 0.1327, 0.3477, 0.3983], ["Ge", 0.3939, 0.1167, 0.3957], ["Ge", 0.1218, 0.8923, 0.3911], ["Ge", 0.3737, 0.6111, 0.3929], ["Ge", 0.6116, 0.3821, 0.3962], ["Ge", 0.8707, 0.1264, 0.39], ["Ge", 0.6311, 0.8636, 0.3861], ["Ge", 0.8788, 0.6225, 0.3856], ["Ge", 0.0031, 0.2472, 0.3479], ["Ge", 0.2554, 0.0083, 0.3482], ["Ge", 0.0057, 0.7544, 0.3463], ["Ge", 0.2409, 0.4906, 0.3499], ["Ge", 0.502, 0.2515, 0.3493], ["Ge", 0.7485, 0.0005, 0.346], ["Ge", 0.4961, 0.7401, 0.3468], ["Ge", 0.7422, 0.4985, 0.3476], ["Ge", 0.125, 0.125, 0.3028], ["Ge", 0.375, 0.375, 0.3028], ["Ge", 0.125, 0.625, 0.3028], ["Ge", 0.375, 0.875, 0.3028], ["Ge", 0.625, 0.125, 0.3028], ["Ge", 0.875, 0.375, 0.3028], ["Ge", 0.625, 0.625, 0.3028], ["Ge", 0.875, 0.875, 0.3028], ["Ge", 0.0, 0.0, 0.2595], ["Ge", 0.25, 0.25, 0.2595], ["Ge", 0.0, 0.5, 0.2595], ["Ge", 0.25, 0.75, 0.2595], ["Ge", 0.5, 0.0, 0.2595], ["Ge", 0.75, 0.25, 0.2595], ["Ge", 0.5, 0.5, 0.2595], ["Ge", 0.75, 0.75, 0.2595], ["Ge", 0.125, 0.375, 0.2163], ["Ge", 0.375, 0.125, 0.2163], ["Ge", 0.125, 0.875, 0.2163], ["Ge", 0.375, 0.625, 0.2163], ["Ge", 0.625, 0.375, 0.2163], ["Ge", 0.875, 0.125, 0.2163], ["Ge", 0.625, 0.875, 0.2163], ["Ge", 0.875, 0.625, 0.2163], ["Ge", 0.0, 0.25, 0.173], ["Ge", 0.25, 0.0, 0.173], ["Ge", 0.0, 0.75, 0.173], ["Ge", 0.25, 0.5, 0.173], ["Ge", 0.5, 0.25, 0.173], ["Ge", 0.75, 0.0, 0.173], ["Ge", 0.5, 0.75, 0.173], ["Ge", 0.75, 0.5, 0.173], ["Ge", 0.125, 0.125, 0.1298], ["Ge", 0.375, 0.375, 0.1298], ["Ge", 0.125, 0.625, 0.1298], ["Ge", 0.375, 0.875, 0.1298], ["Ge", 0.625, 0.125, 0.1298], ["Ge", 0.875, 0.375, 0.1298], ["Ge", 0.625, 0.625, 0.1298], ["Ge", 0.875, 0.875, 0.1298], ["Ge", 0.9956, 0.0105, 0.0853], ["Ge", 0.2479, 0.2562, 0.0886], ["Ge", 0.9987, 0.5035, 0.085], ["Ge", 0.2492, 0.7532, 0.0854], ["Ge", 0.5009, 0.0021, 0.0871], ["Ge", 0.7535, 0.2507, 0.0816], ["Ge", 0.5057, 0.4957, 0.0869], ["Ge", 0.7532, 0.7487, 0.0874], ["Ge", 0.1388, 0.3898, 0.0444], ["Ge", 0.3857, 0.1446, 0.0482], ["Ge", 0.1297, 0.8932, 0.044], ["Ge", 0.3846, 0.6264, 0.0468], ["Ge", 0.6301, 0.383, 0.0381], ["Ge", 0.8899, 0.1393, 0.0347], ["Ge", 0.6367, 0.8835, 0.0467], ["Ge", 0.8769, 0.6318, 0.0411], ["Ge", 0.0437, 0.265, 0.9954], ["Ge", 0.2517, 0.0407, 0.0051], ["Ge", 0.9911, 0.7814, 0.0025], ["Ge", 0.2799, 0.4991, 0.9998], ["Ge", 0.4799, 0.2774, 0.998], ["Ge", 0.7731, 0.9825, 0.9997], ["Ge", 0.5206, 0.7438, 0.0074], ["Ge", 0.7302, 0.5351, 0.995], ["O", 0.8903, 0.9276, 0.7219], ["Ho", 0.7338, 0.5907, 0.6717], ["Ho", 0.8012, 0.1273, 0.8653], ["Si", 0.3842, 0.8768, 0.5871], ["O", 0.1786, 0.5655, 0.8685], ["O", 0.1392, 0.5685, 0.7132], ["O", 0.6203, 0.6445, 0.978], ["Ho", 0.7129, 0.0306, 0.7089], ["Ho", 0.8911, 0.9973, 0.6132], ["O", 0.9209, 0.4681, 0.7974], ["O", 0.075, 0.0348, 0.7393], ["O", 0.3982, 0.1289, 0.8798], ["O", 0.3673, 0.3446, 0.4671], ["O", 0.478, 0.9717, 0.606], ["Ho", 0.5729, 0.4777, 0.8204], ["Si", 0.1937, 0.701, 0.7287], ["Ho", 0.5678, 0.8347, 0.6487], ["O", 0.2516, 0.3457, 0.8858], ["O", 0.7226, 0.4923, 0.8728], ["Ho", 0.3882, 0.5848, 0.6492], ["Si", 0.1936, 0.1236, 0.7372], ["O", 0.0779, 0.6865, 0.6132], ["Ho", 0.2729, 0.4365, 0.7493], ["O", 0.5966, 0.9355, 0.4825], ["O", 0.5363, 0.2691, 0.5551], ["O", 0.509, 0.0595, 0.8065], ["O", 0.9351, 0.3848, 0.723], ["O", 0.4424, 0.796, 0.9644], ["Ho", 0.2295, 0.1607, 0.9134], ["Ho", 0.1928, 0.0739, 0.6312], ["O", 0.6109, 0.0781, 0.8735], ["Si", 0.755, 0.7331, 0.7785], ["O", 0.7282, 0.7421, 0.6244], ["Ho", 0.8665, 0.5875, 0.8438], ["N", 0.0372, 0.3517, 0.9504], ["Si", 0.7582, 0.7754, 0.5779], ["Ho", 0.912, 0.9503, 0.7943], ["O", 0.164, 0.3938, 0.8096], ["O", 0.4597, 0.7826, 0.8017], ["O", 0.1522, 0.9785, 0.9098], ["O", 0.463, 0.5373, 0.87], ["O", 0.9206, 0.6824, 0.8972], ["O", 0.7122, 0.001, 0.6439], ["O", 0.2659, 0.0828, 0.696], ["Ho", 0.598, 0.8921, 0.8302], ["O", 0.7915, 0.1194, 0.5706], ["O", 0.0558, 0.3539, 0.6169], ["Ho", 0.8122, 0.8452, 0.9076], ["O", 0.9403, 0.3413, 0.5384], ["O", 0.7061, 0.4066, 0.7061], ["O", 0.7, 0.8984, 0.5613], ["Si", 0.5968, 0.3656, 0.5864], ["Si", 0.9772, 0.2982, 0.9056], ["Ho", 0.0156, 0.7277, 0.486], ["Ho", 0.5123, 0.6776, 0.9124], ["N", 0.5349, 0.295, 0.8416], ["N", 0.8277, 0.2944, 0.9047], ["Si", 0.8317, 0.3454, 0.6911], ["O", 0.1932, 0.678, 0.7773], ["O", 0.7244, 0.6528, 0.7397], ["Ho", 0.0723, 0.2023, 0.5289], ["O", 0.7249, 0.4115, 0.5707], ["Si", 0.0264, 0.9316, 0.7074], ["N", 0.8722, 0.8659, 0.461], ["Ho", 0.2492, 0.8233, 0.936], ["N", 0.2306, 0.1231, 0.492], ["O", 0.2377, 0.5794, 0.9572], ["O", 0.1595, 0.1535, 0.9815], ["O", 0.3529, 0.762, 0.8879], ["O", 0.0327, 0.1177, 0.589], ["O", 0.0228, 0.4142, 0.8759], ["Si", 0.1959, 0.3545, 0.6046], ["O", 0.7016, 0.6751, 0.4653], ["O", 0.7891, 0.9311, 0.8478], ["O", 0.4832, 0.1964, 0.9526], ["O", 0.9651, 0.0666, 0.4896], ["O", 0.1984, 0.7606, 0.4734], ["O", 0.0995, 0.8076, 0.7174], ["Ho", 0.2516, 0.9201, 0.5128], ["O", 0.2127, 0.3471, 0.5545], ["N", 0.0448, 0.1773, 0.8852], ["O", 0.8542, 0.4228, 0.6486], ["O", 0.3845, 0.871, 0.4534], ["Ho", 0.3944, 0.3911, 0.5344], ["O", 0.2659, 0.2423, 0.6223], ["O", 0.3762, 0.3867, 0.9784], ["O", 0.0377, 0.972, 0.6602], ["Si", 0.5072, 0.1502, 0.8453], ["O", 0.6105, 0.4009, 0.9341], ["Si", 0.7403, 0.4127, 0.9142], ["O", 0.7216, 0.6717, 0.5471], ["Ho", 0.544, 0.3212, 0.6874], ["O", 0.9624, 0.6341, 0.5439], ["Ho", 0.567, 0.7288, 0.5085], ["Ho", 0.5055, 0.7219, 0.7368], ["Ho", 0.4349, 0.0394, 0.742], ["Ho", 0.3268, 0.6637, 0.8277], ["O", 0.2614, 0.9511, 0.5835], ["Ho", 0.9925, 0.2967, 0.7816], ["Ho", 0.9557, 0.5842, 0.745], ["O", 0.4146, 0.5287, 0.7843], ["O", 0.916, 0.6273, 0.6848], ["Si", 0.0358, 0.0246, 0.8849], ["N", 0.479, 0.5446, 0.498], ["O", 0.7164, 0.8699, 0.7752], ["O", 0.6128, 0.8285, 0.8963], ["O", 0.9897, 0.5451, 0.4733], ["O", 0.0375, 0.9619, 0.8414], ["O", 0.2354, 0.4806, 0.624], ["O", 0.3214, 0.7071, 0.7078], ["Ho", 0.7682, 0.0186, 0.5063], ["O", 0.3958, 0.7655, 0.6174], ["O", 0.8458, 0.3816, 0.4544], ["Ho", 0.0458, 0.5309, 0.6493], ["O", 0.8093, 0.4993, 0.95], ["O", 0.8228, 0.2055, 0.6826], ["O", 0.8757, 0.1466, 0.8031], ["O", 0.3271, 0.9995, 0.9593], ["O", 0.2785, 0.0969, 0.7746], ["O", 0.6932, 0.6693, 0.8184], ["O", 0.6218, 0.2791, 0.6264], ["O", 0.9128, 0.0056, 0.9101], ["Ho", 0.5168, 0.0124, 0.9291], ["Ho", 0.8392, 0.4931, 0.5195], ["N", 0.5502, 0.6483, 0.6757], ["O", 0.8967, 0.7281, 0.7897], ["Si", 0.1639, 0.4259, 0.8574], ["O", 0.0757, 0.7435, 0.9597], ["O", 0.6903, 0.9968, 0.9555], ["O", 0.7121, 0.1739, 0.4753], ["O", 0.5651, 0.1612, 0.7191], ["O", 0.0932, 0.8186, 0.5409], ["Si", 0.021, 0.7352, 0.573], ["Ho", 0.876, 0.2925, 0.5973], ["Ho", 0.4503, 0.3535, 0.9], ["N", 0.5487, 0.903, 0.7114], ["Ho", 0.6135, 0.1005, 0.5946], ["O", 0.4936, 0.4617, 0.5954], ["O", 0.8655, 0.8604, 0.9814], ["O", 0.4116, 0.8378, 0.5401], ["Ho", 0.0594, 0.565, 0.9267], ["O", 0.3902, 0.4254, 0.6986], ["O", 0.901, 0.8194, 0.5823], ["O", 0.1507, 0.2614, 0.7394]]}, "structure_after_r2scan": {"lattice_angstrom": [[11.361, 0.0, 0.0], [0.0, 11.361, 0.0], [0.0, 0.0, 32.83]], "sites_fractional": [["Ge", 0.9656, 0.9833, 0.4382], ["Ge", 0.2789, 0.2117, 0.4492], ["Ge", 0.9642, 0.4626, 0.4267], ["Ge", 0.2684, 0.7761, 0.4255], ["Ge", 0.5058, 0.9592, 0.4355], ["Ge", 0.7564, 0.2547, 0.4317], ["Ge", 0.4602, 0.4781, 0.4488], ["Ge", 0.7687, 0.7624, 0.4267], ["Ge", 0.1313, 0.3458, 0.398], ["Ge", 0.3918, 0.1168, 0.395], ["Ge", 0.1218, 0.8911, 0.3894], ["Ge", 0.3717, 0.6093, 0.3934], ["Ge", 0.6095, 0.3784, 0.397], ["Ge", 0.8736, 0.1233, 0.3887], ["Ge", 0.6285, 0.8656, 0.3843], ["Ge", 0.8752, 0.6181, 0.3849], ["Ge", 0.0031, 0.2469, 0.3468], ["Ge", 0.2557, 0.0079, 0.347], ["Ge", 0.003, 0.7518, 0.3459], ["Ge", 0.24, 0.4901, 0.3494], ["Ge", 0.5013, 0.2507, 0.3484], ["Ge", 0.7482, 0.0011, 0.3449], ["Ge", 0.4943, 0.739, 0.3463], ["Ge", 0.7389, 0.4943, 0.347], ["Ge", 0.125, 0.125, 0.3028], ["Ge", 0.375, 0.375, 0.3028], ["Ge", 0.125, 0.625, 0.3028], ["Ge", 0.375, 0.875, 0.3028], ["Ge", 0.625, 0.125, 0.3028], ["Ge", 0.875, 0.375, 0.3028], ["Ge", 0.625, 0.625, 0.3028], ["Ge", 0.875, 0.875, 0.3028], ["Ge", 0.0, 0.0, 0.2595], ["Ge", 0.25, 0.25, 0.2595], ["Ge", 0.0, 0.5, 0.2595], ["Ge", 0.25, 0.75, 0.2595], ["Ge", 0.5, 0.0, 0.2595], ["Ge", 0.75, 0.25, 0.2595], ["Ge", 0.5, 0.5, 0.2595], ["Ge", 0.75, 0.75, 0.2595], ["Ge", 0.125, 0.375, 0.2163], ["Ge", 0.375, 0.125, 0.2163], ["Ge", 0.125, 0.875, 0.2163], ["Ge", 0.375, 0.625, 0.2163], ["Ge", 0.625, 0.375, 0.2163], ["Ge", 0.875, 0.125, 0.2163], ["Ge", 0.625, 0.875, 0.2163], ["Ge", 0.875, 0.625, 0.2163], ["Ge", 0.0, 0.25, 0.173], ["Ge", 0.25, 0.0, 0.173], ["Ge", 0.0, 0.75, 0.173], ["Ge", 0.25, 0.5, 0.173], ["Ge", 0.5, 0.25, 0.173], ["Ge", 0.75, 0.0, 0.173], ["Ge", 0.5, 0.75, 0.173], ["Ge", 0.75, 0.5, 0.173], ["Ge", 0.125, 0.125, 0.1298], ["Ge", 0.375, 0.375, 0.1298], ["Ge", 0.125, 0.625, 0.1298], ["Ge", 0.375, 0.875, 0.1298], ["Ge", 0.625, 0.125, 0.1298], ["Ge", 0.875, 0.375, 0.1298], ["Ge", 0.625, 0.625, 0.1298], ["Ge", 0.875, 0.875, 0.1298], ["Ge", 0.9955, 0.0074, 0.0846], ["Ge", 0.254, 0.2508, 0.0868], ["Ge", 0.0004, 0.5008, 0.0843], ["Ge", 0.2453, 0.754, 0.0853], ["Ge", 0.4976, 0.004, 0.0861], ["Ge", 0.7521, 0.2485, 0.0819], ["Ge", 0.5007, 0.4962, 0.0872], ["Ge", 0.7515, 0.7482, 0.0869], ["Ge", 0.1383, 0.3818, 0.0426], ["Ge", 0.3931, 0.1465, 0.0418], ["Ge", 0.1228, 0.8871, 0.0407], ["Ge", 0.3757, 0.6227, 0.0463], ["Ge", 0.6205, 0.3773, 0.0393], ["Ge", 0.8832, 0.131, 0.0338], ["Ge", 0.6283, 0.8776, 0.0456], ["Ge", 0.8725, 0.6279, 0.04], ["Ge", 0.037, 0.2566, 0.9946], ["Ge", 0.2469, 0.0371, 0.0038], ["Ge", 0.9751, 0.7784, 0.9987], ["Ge", 0.2753, 0.4974, 0.9969], ["Ge", 0.4939, 0.2933, 0.9823], ["Ge", 0.7587, 0.9763, 0.9971], ["Ge", 0.5118, 0.7367, 0.0061], ["Ge", 0.7189, 0.5297, 0.9974], ["O", 0.8729, 0.9343, 0.7214], ["Ho", 0.7122, 0.5804, 0.672], ["Ho", 0.7814, 0.1027, 0.8644], ["Si", 0.3689, 0.8703, 0.5867], ["O", 0.1562, 0.5387, 0.8668], ["O", 0.1225, 0.5629, 0.7126], ["O", 0.6079, 0.6339, 0.9766], ["Ho", 0.6977, 0.0402, 0.6995], ["Ho", 0.8882, 0.9871, 0.6129], ["O", 0.8895, 0.4356, 0.7958], ["O", 0.0683, 0.0325, 0.7391], ["O", 0.3753, 0.0955, 0.8755], ["O", 0.3659, 0.3441, 0.4656], ["O", 0.4673, 0.9624, 0.6042], ["Ho", 0.5398, 0.4577, 0.8201], ["Si", 0.1695, 0.6952, 0.732], ["Ho", 0.5563, 0.8277, 0.6466], ["O", 0.2244, 0.318, 0.8814], ["O", 0.6882, 0.4586, 0.8781], ["Ho", 0.3562, 0.5992, 0.6599], ["Si", 0.1809, 0.1271, 0.7345], ["O", 0.0581, 0.6851, 0.6149], ["Ho", 0.247, 0.4206, 0.7484], ["O", 0.589, 0.9414, 0.4807], ["O", 0.5359, 0.2465, 0.5469], ["O", 0.4937, 0.0433, 0.803], ["O", 0.895, 0.3649, 0.7203], ["O", 0.4279, 0.7848, 0.9634], ["Ho", 0.2133, 0.1324, 0.9114], ["Ho", 0.1847, 0.0722, 0.6308], ["O", 0.5907, 0.0599, 0.8714], ["Si", 0.7299, 0.6876, 0.7811], ["O", 0.7085, 0.7227, 0.6212], ["Ho", 0.8372, 0.5392, 0.8464], ["N", 0.0193, 0.3403, 0.9491], ["Si", 0.7444, 0.7575, 0.5751], ["Ho", 0.8829, 0.925, 0.7934], ["O", 0.128, 0.3704, 0.8065], ["O", 0.439, 0.7566, 0.8038], ["O", 0.1305, 0.9543, 0.9068], ["O", 0.4394, 0.5181, 0.8717], ["O", 0.8954, 0.653, 0.895], ["O", 0.7057, 0.984, 0.6377], ["O", 0.2554, 0.0813, 0.6942], ["Ho", 0.5709, 0.8758, 0.8298], ["O", 0.7931, 0.0906, 0.5654], ["O", 0.0538, 0.3494, 0.6157], ["Ho", 0.7928, 0.8169, 0.9041], ["O", 0.9465, 0.328, 0.5366], ["O", 0.6762, 0.3879, 0.6891], ["O", 0.6738, 0.8705, 0.5554], ["Si", 0.6006, 0.3338, 0.5804], ["Si", 0.9575, 0.2763, 0.9063], ["Ho", 0.0075, 0.7239, 0.4864], ["Ho", 0.4873, 0.6645, 0.9124], ["N", 0.5062, 0.2755, 0.8408], ["N", 0.8079, 0.2672, 0.9056], ["Si", 0.8104, 0.334, 0.6816], ["O", 0.1669, 0.6645, 0.7797], ["O", 0.7167, 0.6094, 0.7404], ["Ho", 0.0759, 0.1931, 0.5288], ["O", 0.7284, 0.3812, 0.5653], ["Si", 0.0121, 0.9306, 0.7085], ["N", 0.8697, 0.8589, 0.4583], ["Ho", 0.2292, 0.8065, 0.937], ["N", 0.2325, 0.1193, 0.4902], ["O", 0.2199, 0.5798, 0.956], ["O", 0.1502, 0.1445, 0.979], ["O", 0.3289, 0.7421, 0.8886], ["O", 0.0275, 0.1143, 0.5892], ["O", 0.9955, 0.3929, 0.8746], ["Si", 0.195, 0.3534, 0.6051], ["O", 0.6748, 0.6881, 0.46], ["O", 0.7626, 0.9059, 0.8445], ["O", 0.4345, 0.1866, 0.9466], ["O", 0.9725, 0.0534, 0.4878], ["O", 0.1866, 0.763, 0.4718], ["O", 0.0752, 0.8028, 0.7208], ["Ho", 0.2419, 0.9157, 0.5119], ["O", 0.2147, 0.3384, 0.5551], ["N", 0.0242, 0.1555, 0.8858], ["O", 0.8499, 0.4178, 0.6425], ["O", 0.3761, 0.8711, 0.4516], ["Ho", 0.3956, 0.3816, 0.5343], ["O", 0.2651, 0.2416, 0.6245], ["O", 0.382, 0.4061, 0.9705], ["O", 0.0302, 0.9664, 0.6608], ["Si", 0.485, 0.1302, 0.8434], ["O", 0.586, 0.3484, 0.9388], ["Si", 0.7166, 0.3789, 0.9182], ["O", 0.7216, 0.6516, 0.5433], ["Ho", 0.5063, 0.3165, 0.6717], ["O", 0.9595, 0.6237, 0.5437], ["Ho", 0.5625, 0.7264, 0.5094], ["Ho", 0.4983, 0.7425, 0.7378], ["Ho", 0.4274, 0.054, 0.7378], ["Ho", 0.3016, 0.6431, 0.8283], ["O", 0.2492, 0.9506, 0.5822], ["Ho", 0.9632, 0.2714, 0.7769], ["Ho", 0.9296, 0.5588, 0.7453], ["O", 0.3752, 0.4981, 0.7896], ["O", 0.8969, 0.6109, 0.6853], ["Si", 0.0141, 0.0042, 0.8829], ["N", 0.4749, 0.5405, 0.4984], ["O", 0.6701, 0.815, 0.7752], ["O", 0.5933, 0.8097, 0.8948], ["O", 0.9854, 0.5429, 0.4721], ["O", 0.0115, 0.9486, 0.838], ["O", 0.2302, 0.482, 0.6236], ["O", 0.3002, 0.7127, 0.7131], ["Ho", 0.7704, 0.0077, 0.5026], ["O", 0.3763, 0.7626, 0.6188], ["O", 0.8452, 0.378, 0.4521], ["Ho", 0.0304, 0.5253, 0.6484], ["O", 0.7804, 0.4695, 0.9524], ["O", 0.8199, 0.1964, 0.6677], ["O", 0.8494, 0.1214, 0.8012], ["O", 0.3068, 0.9831, 0.9565], ["O", 0.2738, 0.123, 0.7707], ["O", 0.6714, 0.6152, 0.8191], ["O", 0.6189, 0.2423, 0.6189], ["O", 0.8887, 0.9791, 0.906], ["Ho", 0.4951, 0.0004, 0.9277], ["Ho", 0.8448, 0.4776, 0.5195], ["N", 0.5312, 0.6539, 0.6787], ["O", 0.8705, 0.698, 0.7922], ["Si", 0.1344, 0.4007, 0.8543], ["O", 0.0495, 0.7318, 0.9547], ["O", 0.6656, 0.0008, 0.9556], ["O", 0.7224, 0.1633, 0.4723], ["O", 0.5487, 0.1689, 0.7084], ["O", 0.0821, 0.8125, 0.5414], ["Si", 0.008, 0.7289, 0.5729], ["Ho", 0.8793, 0.2752, 0.5959], ["Ho", 0.4143, 0.3383, 0.896], ["N", 0.5409, 0.914, 0.708], ["Ho", 0.6094, 0.0743, 0.5856], ["O", 0.4991, 0.4275, 0.5932], ["O", 0.8458, 0.852, 0.9771], ["O", 0.3958, 0.8295, 0.5396], ["Ho", 0.0441, 0.5491, 0.9243], ["O", 0.3688, 0.4245, 0.6984], ["O", 0.8837, 0.812, 0.5798], ["O", 0.1231, 0.2588, 0.7328]]}, "definitions": "The barrier for holes is the channel's valence edge less the insulator's, and that for electrons is the insulator's conduction edge less the channel's. By our own rule, the glass's valence edge passes over one filled level for every 20 anions, which in oxides usually puts it 0.2 to 0.7 eV under the highest, and with nitrogen can put it further. Its conduction edge passes over up to as many empty levels that are spread over fewer than ten atoms.", "run_times": ["r²SCAN and HSE06 on the channel's crystal in our DFT code (8 atoms): 44 s on 16 vCPUs (Intel Xeon).", "melt, quench and vibrations of the glass with PET-MAD, 6 runs (103 atoms): 984 to 1,941 s each on 4 vCPUs (AMD EPYC, Intel Xeon).", "r²SCAN relaxation of the glass in our DFT code, 6 runs (103 atoms): 131 to 362 s each on 16 vCPUs (AMD EPYC, Intel Xeon).", "levels of the glass in our DFT code, once with HSE06 and twice with dielectric-dependent PBE0, 6 runs (103 atoms): 192 to 350 s each on 16 vCPUs (AMD EPYC, Intel Xeon).", "melt and quench of the insulator on the channel with PET-MAD, 10 runs (232 atoms): 513 to 1,157 s each on 16 vCPUs (AMD EPYC, Intel Xeon).", "r²SCAN relaxation of the stack in our DFT code, 10 runs (232 atoms): 349 to 1,801 s each on 16 vCPUs (AMD EPYC, Intel Xeon)."]}